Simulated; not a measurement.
{"formula": "EuO", "space_group": "Fm-3m", "property": "relaxed structure and ground state", "method": {"name": "vdW-DF2", "program": "VASP 6.6.1", "in_general": "The crystal is relaxed with density functional theory in VASP, a plane-wave PAW code, using vdW-DF2, a nonlocal van der Waals functional, with spin. DFT starts from a learned potential's guess (PET-MAD or PET-OMat) where that lies near the starting structure, and from the starting structure too where the guess goes far. A few collinear magnetic orders are tried wherever a moment survives, and the relaxation keeps the starting symmetry unless such an order lowers it. All this is at 0 K, for perfectly ordered crystals, without zero-point energy, spin–orbit coupling or a Hubbard U. VASP gives the energies, forces and stresses, and our own optimiser moves the atoms and the cell, with the stress corrected for the finite cutoff.", "caveats": ["The ground state's runs didn't search the filling of the open d or f shell, so a state of lower energy, perhaps with a gap, may have been missed."]}, "caution": "Some of these results are doubtful; see the notes after them.", "values": {"volume_Å3_per_atom": 17.39, "density_g_per_cm3": 8.02, "formation_energy_eV_per_atom": -3.079, "band_gap_eV": 0.0, "magnetic_order": "ferromagnetic", "net_spin_moment_μB_per_formula_unit": 6.95, "largest_atomic_spin_moment_μB": 6.63}, "structure": {"cell": {"a": 5.182}, "sites": [["Eu", "4a", 0, 0, 0], ["O", "4b", 0.5, 0.5, 0.5]], "relaxed_in": "vdW-DF2", "starting_structure": "a measured one from the Crystallography Open Database", "before_relaxation": {"space_group": "Fm-3m", "cell": {"a": 5.144}, "sites": [["Eu", "4a", 0, 0, 0], ["O", "4b", 0.5, 0.5, 0.5]]}}, "measured": ["Measured at an unlisted temperature: a = 5.144 Å (Wyckoff, Crystal Structures, volume 1, 1963; COD 9008633). The relaxed volume is 2.2% larger."], "notes_on_the_results": {"notes": ["Relaxed EuO: space group Fm-3m, 2 atoms in the primitive cell, 17.39 Å³ per atom, 8.02 g/cm³", "Neighbours: Eu has 6 O at 2.59 Å [EuO₆ octahedron]. O has 6 Eu at 2.59 Å. The shortest Eu–Eu distance is 3.66 Å.", "Formation energy: −3.079 eV per atom, from bcc Eu (space group Im-3m, antiferromagnetic in vdW-DF2) and O₂ molecules.", "Magnetism: ferromagnetic, with a net moment of 6.95 μB per formula unit (μ₀M = 2.330 T). The pairs that O bridges at over 140° are Eu–O–Eu at 5.18 Å (180°). The moments within atomic spheres, whose radii are about 0.4 of each atom's shortest bond and so grow with it, are Eu 6.63, O −0.05 μB.", "This is the lowest state found from six collinear starts. On the structure relaxed from parallel spins, rougher runs with fewer k-points give the states these energies in meV per Eu, by the share of Eu–Eu pairs that are opposed: parallel, 0; 1/4 at 3.66 Å and half at 5.18 Å, +7.6; 1/3 at 3.66 Å and 1/3 at 5.18 Å, +10.3; 2/3 at 3.66 Å and none at 5.18 Å, +21; half at 3.66 Å and all at 5.18 Å, +30. With each relaxed and with the full k-points, the best other state lies 7.1 meV per Eu higher. The list leaves out further states, from +29 up.", "Band gap (vdW-DF2): none, as the valence and conduction bands overlap, by at least 0.36 eV. The density of states at the Fermi level, averaged over about 0.1 eV, is 0.65 per eV per atom. Its spin polarisation is 83%, in favour of the majority spin. But vdW-DF2 puts europium's filled 4f states too high, which often closes a gap, and makes what is said of the two spins unreliable. The electrons here nearly fill whole bands, so the real crystal may well be a semiconductor."], "on_the_method": {"caveats": ["The density of states at the Fermi level, averaged over about 0.1 eV, is 0.65 per eV per atom. Its spin polarisation is 83%, in favour of the majority spin. But vdW-DF2 puts europium's filled 4f states too high, which often closes a gap, and makes what is said of the two spins unreliable."]}}, "run_times": {"this_calculation": ["VASP, vdW-DF2 single point, 10 runs (spin-polarised): from 18 s (2 atoms, 432 k-points, light settings) to 5.7 min (8 atoms, 1,024 k-points) on 16 vCPUs (AMD EPYC), summing to 13 min.", "The learned potential PET-OMat, finite-difference Hessian to precondition DFT's relaxation, 4 runs: from 9 s (2 atoms) to 11 s (8 atoms) on 4 vCPUs (AMD EPYC), summing to 40 s.", "VASP, vdW-DF2 relaxation, 5 runs (spin-polarised): from 2.2 min (2 atoms, 11×11×11 k-mesh, 3 steps) to 13 min (8 atoms, 1,024 k-points, 3 steps) on 16 vCPUs (AMD EPYC), summing to 29 min.", "VASP, vdW-DF2 single point with band energies (2 atoms, 16×16×16 k-mesh, bands at 108 k-points, spin-polarised): 55 s on 16 vCPUs (AMD EPYC).", "Together these used 11 vCPU-hours."]}}